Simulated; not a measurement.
{"material": "AuAl₂ on AlGaSb₂(001)", "family": "semiconductors under one contact", "design": {"semiconductor": "AlGaSb2", "face": "(001)", "contact": "AuAl2"}, "name": "AuAl₂ on AlGaSb₂(001)", "semiconductor": "AlGaSb2", "semiconductor_face": "(001)", "contact": "AuAl2", "contact_structure": "fluorite type", "contact_space_group": "Fm-3m", "spin": "none, so any magnetic order is left out", "terminating_element": null, "segregated_element": null, "method": "Periodic cells of alternating semiconductor and contact, each with two interfaces and its own orientation of the contact, which takes the strain. The learned potential PET-MAD chose each cell's endings and arrangement. Our DFT code then relaxed all but the semiconductor's middle in r²SCAN (PAW, 480 eV). A barrier joins r²SCAN's Fermi level to the bulk's HSE06 band edges through the electrostatic potential in that middle, with spin–orbit coupling in the valence edge. It and the interface energy are means of the cell's two interfaces. The interface energy is against the bulk semiconductor and the strained contact, whose strain energy is the learned potential's, at the chemical potentials given, which are in the middle of any range that is left free, and against the pure element for any added atoms. That with no reservoir has each cell at the potentials that favour it least, of those that the two crystals allow with the difference between the two mixed elements held as given. A relaxation has settled once its forces are under 0.12 eV/Å and the next step promises under 0.03 eV, or once they are under 0.35 eV/Å and two steps have gained under 0.03 eV.", "check_against_measurements": {"summary": "The calculated electron barriers were compared with 84 published values, for cleanly laid metals and a few silicides on 16 semiconductors, and their difference between two semiconductors under one contact was 0.42 eV off (root mean square), or 0.38 eV without two partly finished cases. Diamond, SiC, GaN and ZnO were then set aside, as their barriers had been 0.6 to 1.2 eV off in separate checks of changing the contact, and on the other eleven it was 0.30 eV off, against 0.58 eV for predicting none, with barriers that were 0.16 eV too low on average, and nearly 0.4 eV on ZnS, ZnTe and CdTe. The difference between two contacts on one III–V crystal was worse than predicting none, and so was that between two nitrides or other such compounds on Si or Ge. On Ge, counting a later comparison, six of the seven contacts that were calculated under 0.35 eV measure 0.49 to 0.60. The ordered alloys, InAs, GaSb, AlSb, AlP, BP, BAs, BeTe, CdSe, the polar faces of CdS, compound contacts on any of these but Si and Ge, hole barriers, interface energies and the effect of changing the face are unchecked.", "properties": {"electron barrier": {"bar": "missed, with an error in a change of 0.42 eV, against a bar of 0.40 and 1.50 for predicting no change, once two partly finished cases are counted", "least_change_taken_as_resolved": "0.45 eV"}}, "failed": {"a barrier's change between two contacts on one III–V crystal": "an error in a change of 0.22 eV, against a bar of 0.40 and 0.17 for predicting no change", "a barrier's change between two nitrides or other such compounds on Si or Ge": "an error in a change of 0.36 eV, against a bar of 0.40 and 0.26 for predicting no change"}}, "notes": ["every interface is clean and at 0 K; the search lets the outer 3 to 4 Å of each crystal mix, which for a reactive metal can take up most or all of the contact, as that may be only 11 Å thick", "the search is short and can miss the lowest arrangement, and the barriers have no image lowering or band bending", "the k-mesh is shifted to leave out the zone's centre, so states at a band's very edge aren't sampled; a negative barrier means that the Fermi level lies in the band, and its size is rough", "VASP supplied the band edges' small steps from the k-mesh to the true extrema, and the spin–orbit shift", "the two mixed elements' chemical potentials differ as the energies of formation of AlSb and GaSb do, or as nearly as the contact allows", "AlGaSb₂ is an ordered crystal, which stands for the alloy with equal parts", "a parent compound's calculated gap is 0.2 to 0.4 eV too narrow, so this crystal's is probably narrower than the real alloy's"], "caution": "Some of these results are doubtful; see the notes after them.", "electron_barrier_eV": 0.42, "hole_barrier_eV": 0.43, "hse06_band_gap_eV": 0.85, "interface_energy_J_per_m2": 0.8, "interface_energy_with_no_reservoir_J_per_m2": 0.92, "values_are": "means over the cells", "cells_without_a_result": 0, "barrier_standard_error_eV": 0.14, "barrier_standard_error_is": "from these cells' scatter", "chemical_potentials_against_the_elements_eV": {"Al": -0.3, "Ga": -0.23, "Sb": -0.23, "Au": -0.85}, "cells": [{"contact_face": "(100)", "contact_strains_percent": [2.5, 2.5], "area_angstrom2": 38.0, "formula": "Al24Au9Ga8Sb17", "electron_barrier_eV": 0.56, "hole_barrier_eV": 0.29, "interface_energy_J_per_m2": 0.63, "k_mesh": [4, 4, 1], "largest_force_eV_per_angstrom": 0.065, "relaxation_settled": true, "thickest_mixed_layer_angstrom": 0.0, "contact_atoms": 25, "contact_atoms_over_3.6_angstrom_from_the_semiconductors": 16, "structure_from_the_learned_potential": {"lattice_angstrom": [[4.358, 4.358, 0.0], [-4.358, 4.358, 0.0], [0.008, 2.167, 37.975]], "species": ["Au", "Au", "Al", "Al", "Al", "Al", "Au", "Sb", "Al", "Al", "Sb", "Sb", "Ga", "Ga", "Sb", "Sb", "Al", "Al", "Sb", "Sb", "Ga", "Ga", "Sb", "Sb", "Al", "Al", "Sb", "Sb", "Ga", "Ga", "Sb", "Sb", "Al", "Al", "Sb", "Sb", "Ga", "Ga", "Sb", "Sb", "Au", "Au", "Al", "Al", "Al", "Al", "Au", "Au", "Al", "Al", "Al", "Al", "Au", "Au", "Al", "Al", "Al", "Al"], "cartesian_positions_angstrom": [[-0.0, 2.187, -15.256], [0.0, 6.544, -15.255], [2.18, 6.423, -13.859], [2.177, 2.306, -13.858], [4.324, 4.366, -13.82], [0.044, 4.367, -13.816], [2.188, 4.364, -12.412], [-2.172, 4.367, -12.125], [2.178, 2.51, -10.763], [2.179, 6.228, -10.769], [-0.001, 6.539, -9.234], [-0.0, 2.18, -9.231], [0.016, 0.001, -7.693], [-0.017, 4.36, -7.694], [2.179, 4.358, -6.152], [-2.179, 4.358, -6.152], [2.179, 2.179, -4.608], [2.179, 6.537, -4.608], [0.0, 6.537, -3.064], [0.0, 2.179, -3.064], [0.0, 0.0, -1.532], [0.0, 4.358, -1.532], [2.179, 4.358, 0.0], [-2.179, 4.358, 0.0], [2.179, 2.179, 1.544], [2.179, 6.537, 1.544], [0.0, 6.537, 3.088], [0.0, 2.179, 3.088], [0.0, 0.0, 4.62], [0.0, 4.358, 4.62], [2.179, 4.358, 6.152], [-2.179, 4.358, 6.152], [2.175, 2.179, 7.694], [2.175, 6.537, 7.694], [-0.005, 6.533, 9.235], [-0.004, 2.175, 9.235], [-0.004, 8.713, 10.781], [-0.004, 4.355, 10.781], [2.176, 4.352, 12.318], [-2.183, 4.352, 12.318], [-2.181, 6.528, 13.986], [2.177, 6.528, 13.986], [2.18, 4.349, 15.359], [-2.178, 4.349, 15.359], [-0.005, 6.534, 15.367], [-0.005, 2.175, 15.367], [-4.357, 4.354, 16.826], [0.001, 4.354, 16.825], [0.005, 6.533, 18.297], [0.002, 2.174, 18.297], [2.179, 4.354, 18.308], [-2.179, 4.352, 18.308], [-2.174, 2.174, 19.771], [-2.174, 6.532, 19.771], [-2.172, 4.358, 21.216], [2.187, 4.349, 21.217], [0.012, 2.175, 21.232], [-0.005, 6.533, 21.232]]}, "structure_relaxed_in_r2scan": {"lattice_angstrom": [[4.358, 4.358, 0.0], [-4.358, 4.358, 0.0], [-0.0, 2.169, 37.951]], "species": ["Au", "Au", "Al", "Al", "Al", "Al", "Au", "Sb", "Al", "Al", "Sb", "Sb", "Ga", "Ga", "Sb", "Sb", "Al", "Al", "Sb", "Sb", "Ga", "Ga", "Sb", "Sb", "Al", "Al", "Sb", "Sb", "Ga", "Ga", "Sb", "Sb", "Al", "Al", "Sb", "Sb", "Ga", "Ga", "Sb", "Sb", "Au", "Au", "Al", "Al", "Al", "Al", "Au", "Au", "Al", "Al", "Al", "Al", "Au", "Au", "Al", "Al", "Al", "Al"], "cartesian_positions_angstrom": [[0.003, 2.185, -15.292], [0.003, 6.543, -15.292], [2.182, 6.408, -13.888], [2.182, 2.32, -13.889], [4.303, 4.364, -13.838], [0.058, 4.364, -13.838], [2.179, 4.364, -12.397], [-2.178, 4.363, -12.183], [2.18, 2.553, -10.702], [2.18, 6.175, -10.702], [0.0, 6.54, -9.207], [0.001, 2.182, -9.207], [0.013, 0.002, -7.675], [-0.013, 4.36, -7.675], [2.179, 4.358, -6.152], [-2.179, 4.358, -6.152], [2.179, 2.179, -4.608], [2.179, 6.537, -4.608], [0.0, 6.537, -3.064], [0.0, 2.179, -3.064], [0.0, 0.0, -1.532], [0.0, 4.358, -1.532], [2.179, 4.358, 0.0], [-2.179, 4.358, 0.0], [2.179, 2.179, 1.544], [2.179, 6.537, 1.544], [0.0, 6.537, 3.088], [0.0, 2.179, 3.088], [0.0, 0.0, 4.62], [0.0, 4.358, 4.62], [2.179, 4.358, 6.152], [-2.179, 4.358, 6.152], [2.178, 2.179, 7.697], [2.178, 6.537, 7.698], [-0.002, 6.534, 9.239], [0.0, 2.175, 9.239], [-0.0, 8.712, 10.777], [0.0, 4.354, 10.777], [2.18, 4.361, 12.292], [-2.179, 4.347, 12.292], [-2.176, 6.534, 13.95], [2.182, 6.534, 13.969], [2.182, 4.352, 15.366], [-2.177, 4.356, 15.366], [0.003, 6.53, 15.284], [0.003, 2.172, 15.284], [-4.355, 4.352, 16.83], [0.003, 4.352, 16.83], [-0.001, 6.531, 18.27], [0.006, 2.173, 18.27], [2.183, 4.351, 18.273], [-2.176, 4.355, 18.273], [-2.176, 2.174, 19.757], [-2.176, 6.532, 19.741], [-2.177, 4.367, 21.19], [2.182, 4.339, 21.19], [0.022, 2.174, 21.188], [-0.015, 6.533, 21.188]]}}, {"contact_face": "(110)", "contact_strains_percent": [2.5, -3.3], "area_angstrom2": 76.0, "formula": "Al58Au21Ga16Sb36", "electron_barrier_eV": 0.28, "hole_barrier_eV": 0.57, "interface_energy_J_per_m2": 0.97, "k_mesh": [4, 2, 1], "largest_force_eV_per_angstrom": 0.038, "relaxation_settled": true, "thickest_mixed_layer_angstrom": 0.0, "contact_atoms": 63, "contact_atoms_over_3.6_angstrom_from_the_semiconductors": 45, "structure_from_the_learned_potential": {"lattice_angstrom": [[4.358, 4.358, 0.0], [-8.716, 8.716, 0.0], [-2.71, 0.121, 41.851]], "species": ["Al", "Al", "Al", "Al", "Al", "Al", "Au", "Au", "Au", "Al", "Au", "Al", "Au", "Al", "Au", "Al", "Al", "Al", "Sb", "Sb", "Sb", "Sb", "Al", "Al", "Al", "Al", "Sb", "Sb", "Sb", "Sb", "Ga", "Ga", "Ga", "Ga", "Sb", "Sb", "Sb", "Sb", "Al", "Al", "Al", "Al", "Sb", "Sb", "Sb", "Sb", "Ga", "Ga", "Ga", "Ga", "Sb", "Sb", "Sb", "Sb", "Al", "Al", "Al", "Al", "Sb", "Sb", "Sb", "Sb", "Ga", "Ga", "Ga", "Ga", "Sb", "Sb", "Sb", "Sb", "Al", "Al", "Al", "Al", "Sb", "Sb", "Sb", "Sb", "Ga", "Ga", "Ga", "Ga", "Sb", "Sb", "Sb", "Sb", "Al", "Al", "Al", "Au", "Al", "Al", "Au", "Au", "Al", "Au", "Au", "Au", "Al", "Al", "Al", "Al", "Al", "Al", "Al", "Al", "Al", "Al", "Al", "Al", "Au", "Au", "Au", "Al", "Al", "Al", "Al", "Al", "Al", "Au", "Au", "Au", "Al", "Al", "Al", "Al", "Al", "Al", "Au", "Au", "Au"], "cartesian_positions_angstrom": [[-0.386, 1.708, -16.752], [-3.288, 4.599, -16.717], [1.732, 3.85, -16.69], [-1.148, 6.752, -16.7], [-4.043, 9.669, -16.626], [-6.198, 7.566, -16.607], [-1.49, 9.322, -16.644], [1.41, 6.404, -16.676], [-4.37, 12.272, -16.497], [-5.654, 11.012, -14.708], [0.564, 2.743, -14.636], [-4.716, 6.078, -14.637], [-2.168, 5.637, -14.613], [-2.553, 8.171, -14.631], [-5.024, 8.584, -14.489], [0.36, 5.317, -14.568], [-1.925, 3.058, -14.558], [0.138, 0.301, -14.067], [2.129, 4.321, -12.566], [-6.586, 8.666, -12.295], [-1.495, 8.833, -12.241], [-2.868, 4.336, -12.186], [2.153, 2.186, -10.858], [2.14, 6.436, -10.799], [-2.131, 6.574, -10.776], [-6.482, 6.579, -10.687], [-0.011, 2.184, -9.284], [-4.384, 10.896, -9.269], [0.01, 6.464, -9.196], [-4.298, 6.615, -9.182], [0.009, 8.721, -7.704], [-4.361, 8.776, -7.654], [0.0, -0.0, -7.714], [-0.009, 4.305, -7.661], [-2.179, 8.716, -6.152], [-6.537, 8.716, -6.152], [2.179, 4.358, -6.152], [-2.179, 4.358, -6.152], [-2.179, 6.537, -4.608], [-2.179, 10.896, -4.608], [2.179, 2.179, -4.608], [2.179, 6.537, -4.608], [0.0, 6.537, -3.064], [-4.358, 6.537, -3.064], [-4.358, 10.896, -3.064], [0.0, 2.179, -3.064], [0.0, 8.716, -1.532], [-4.358, 8.716, -1.532], [0.0, 0.0, -1.532], [0.0, 4.358, -1.532], [-2.179, 8.716, 0.0], [-6.537, 8.716, 0.0], [2.179, 4.358, 0.0], [-2.179, 4.358, 0.0], [-2.179, 6.537, 1.544], [-2.179, 10.896, 1.544], [2.179, 2.179, 1.544], [2.179, 6.537, 1.544], [0.0, 6.537, 3.088], [-4.358, 6.537, 3.088], [-4.358, 10.896, 3.088], [0.0, 2.179, 3.088], [0.0, 8.716, 4.62], [-4.358, 8.716, 4.62], [0.0, 0.0, 4.62], [0.0, 4.358, 4.62], [-2.179, 8.716, 6.152], [-6.537, 8.716, 6.152], [2.179, 4.358, 6.152], [-2.179, 4.358, 6.152], [-2.181, 6.536, 7.711], [-2.121, 10.9, 7.661], [2.174, 2.174, 7.7], [2.113, 6.539, 7.659], [-0.077, 2.132, 9.179], [-4.288, 10.887, 9.187], [-4.358, 6.533, 9.292], [-0.008, 6.554, 9.285], [-0.053, 4.299, 10.712], [-4.377, 13.032, 10.765], [-4.248, 8.75, 10.79], [-4.353, 4.374, 10.873], [-6.508, 9.403, 12.213], [2.075, 3.679, 12.255], [-2.13, 4.388, 12.341], [-2.143, 8.775, 12.563], [-2.444, 6.43, 14.068], [-5.174, 8.451, 14.554], [-3.113, 10.522, 14.564], [-1.996, 2.812, 14.51], [2.769, 4.697, 14.655], [0.518, 2.526, 14.642], [-7.77, 8.691, 14.637], [-4.887, 5.952, 14.628], [-0.07, 7.811, 14.709], [-1.332, 6.53, 16.51], [-4.181, 9.472, 16.689], [1.617, 3.645, 16.681], [-0.986, 3.996, 16.616], [1.27, 6.199, 16.643], [-4.527, 12.027, 16.726], [-1.626, 9.145, 16.685], [-6.739, 9.803, 16.735], [-3.846, 6.905, 16.743], [-5.261, 8.395, 18.829], [0.543, 2.601, 18.816], [-2.326, 5.486, 18.735], [2.663, 4.707, 18.829], [-0.257, 7.584, 18.727], [-3.122, 10.526, 18.832], [-2.031, 2.917, 18.766], [-4.912, 5.806, 18.806], [-7.831, 8.742, 18.83], [-4.531, 12.038, 20.961], [1.285, 6.215, 20.914], [-1.627, 9.111, 20.929], [-0.962, 3.966, 20.902], [-3.858, 6.884, 20.923], [-6.776, 9.796, 20.961], [-1.286, 6.539, 20.884], [-4.198, 9.462, 20.944], [1.612, 3.646, 20.976], [0.579, 2.608, 23.129], [-2.348, 5.473, 23.016], [-5.267, 8.391, 23.058], [-0.231, 7.599, 23.018], [-3.146, 10.53, 23.075], [2.673, 4.675, 23.12], [-4.924, 5.814, 23.054], [-7.832, 8.743, 23.104], [-1.998, 2.905, 23.042]]}, "structure_relaxed_in_r2scan": {"lattice_angstrom": [[4.358, 4.358, 0.0], [-8.716, 8.716, 0.0], [-2.691, 0.124, 41.823]], "species": ["Al", "Al", "Al", "Al", "Al", "Al", "Au", "Au", "Au", "Al", "Au", "Al", "Au", "Al", "Au", "Al", "Al", "Al", "Sb", "Sb", "Sb", "Sb", "Al", "Al", "Al", "Al", "Sb", "Sb", "Sb", "Sb", "Ga", "Ga", "Ga", "Ga", "Sb", "Sb", "Sb", "Sb", "Al", "Al", "Al", "Al", "Sb", "Sb", "Sb", "Sb", "Ga", "Ga", "Ga", "Ga", "Sb", "Sb", "Sb", "Sb", "Al", "Al", "Al", "Al", "Sb", "Sb", "Sb", "Sb", "Ga", "Ga", "Ga", "Ga", "Sb", "Sb", "Sb", "Sb", "Al", "Al", "Al", "Al", "Sb", "Sb", "Sb", "Sb", "Ga", "Ga", "Ga", "Ga", "Sb", "Sb", "Sb", "Sb", "Al", "Al", "Al", "Au", "Al", "Al", "Au", "Au", "Al", "Au", "Au", "Au", "Al", "Al", "Al", "Al", "Al", "Al", "Al", "Al", "Al", "Al", "Al", "Al", "Au", "Au", "Au", "Al", "Al", "Al", "Al", "Al", "Al", "Au", "Au", "Au", "Al", "Al", "Al", "Al", "Al", "Al", "Au", "Au", "Au"], "cartesian_positions_angstrom": [[-0.386, 1.693, -16.723], [-3.293, 4.587, -16.725], [1.735, 3.864, -16.684], [-1.133, 6.78, -16.703], [-4.037, 9.667, -16.608], [-6.216, 7.583, -16.592], [-1.494, 9.336, -16.663], [1.411, 6.406, -16.718], [-4.381, 12.267, -16.524], [-5.634, 11.016, -14.692], [0.574, 2.765, -14.644], [-4.698, 6.082, -14.683], [-2.156, 5.638, -14.668], [-2.526, 8.176, -14.623], [-5.018, 8.579, -14.484], [0.373, 5.335, -14.583], [-1.919, 3.083, -14.626], [0.135, 0.33, -14.068], [2.128, 4.34, -12.538], [-6.617, 8.658, -12.29], [-1.505, 8.781, -12.202], [-2.876, 4.357, -12.202], [2.159, 2.184, -10.876], [2.136, 6.444, -10.787], [-2.157, 6.555, -10.736], [-6.487, 6.569, -10.697], [-0.002, 2.181, -9.28], [-4.386, 10.894, -9.264], [0.005, 6.461, -9.18], [-4.321, 6.616, -9.157], [0.008, 8.719, -7.7], [-4.362, 8.781, -7.653], [0.003, -0.0, -7.717], [-0.007, 4.297, -7.662], [-2.179, 8.716, -6.152], [-6.537, 8.716, -6.152], [2.179, 4.358, -6.152], [-2.179, 4.358, -6.152], [-2.179, 6.537, -4.608], [-2.179, 10.896, -4.608], [2.179, 2.179, -4.608], [2.179, 6.537, -4.608], [0.0, 6.537, -3.064], [-4.358, 6.537, -3.064], [-4.358, 10.896, -3.064], [0.0, 2.179, -3.064], [0.0, 8.716, -1.532], [-4.358, 8.716, -1.532], [0.0, 0.0, -1.532], [0.0, 4.358, -1.532], [-2.179, 8.716, 0.0], [-6.537, 8.716, 0.0], [2.179, 4.358, 0.0], [-2.179, 4.358, 0.0], [-2.179, 6.537, 1.544], [-2.179, 10.896, 1.544], [2.179, 2.179, 1.544], [2.179, 6.537, 1.544], [0.0, 6.537, 3.088], [-4.358, 6.537, 3.088], [-4.358, 10.896, 3.088], [0.0, 2.179, 3.088], [0.0, 8.716, 4.62], [-4.358, 8.716, 4.62], [0.0, 0.0, 4.62], [0.0, 4.358, 4.62], [-2.179, 8.716, 6.152], [-6.537, 8.716, 6.152], [2.179, 4.358, 6.152], [-2.179, 4.358, 6.152], [-2.174, 6.534, 7.73], [-2.114, 10.902, 7.677], [2.183, 2.171, 7.71], [2.116, 6.539, 7.669], [-0.069, 2.145, 9.177], [-4.282, 10.888, 9.202], [-4.352, 6.521, 9.305], [0.004, 6.553, 9.294], [-0.038, 4.298, 10.721], [-4.379, 13.05, 10.746], [-4.24, 8.746, 10.798], [-4.339, 4.362, 10.897], [-6.526, 9.405, 12.204], [2.11, 3.66, 12.222], [-2.11, 4.426, 12.33], [-2.13, 8.767, 12.573], [-2.477, 6.406, 14.093], [-5.219, 8.446, 14.601], [-3.136, 10.521, 14.58], [-1.998, 2.82, 14.505], [2.742, 4.689, 14.636], [0.511, 2.526, 14.672], [-7.786, 8.691, 14.663], [-4.918, 5.949, 14.658], [-0.068, 7.8, 14.713], [-1.325, 6.542, 16.548], [-4.196, 9.469, 16.711], [1.607, 3.645, 16.693], [-0.993, 4.004, 16.6], [1.28, 6.186, 16.626], [-4.557, 12.02, 16.71], [-1.657, 9.143, 16.695], [-6.737, 9.809, 16.74], [-3.827, 6.904, 16.733], [-5.277, 8.404, 18.831], [0.542, 2.601, 18.808], [-2.339, 5.48, 18.75], [2.662, 4.706, 18.829], [-0.238, 7.601, 18.731], [-3.124, 10.527, 18.826], [-2.026, 2.91, 18.76], [-4.923, 5.826, 18.796], [-7.844, 8.731, 18.819], [-4.547, 12.045, 20.956], [1.288, 6.214, 20.922], [-1.638, 9.109, 20.911], [-0.958, 3.976, 20.895], [-3.845, 6.896, 20.901], [-6.768, 9.803, 20.938], [-1.282, 6.549, 20.87], [-4.196, 9.471, 20.931], [1.602, 3.641, 20.961], [0.573, 2.605, 23.115], [-2.342, 5.466, 22.99], [-5.268, 8.403, 23.03], [-0.22, 7.619, 22.987], [-3.135, 10.538, 23.05], [2.684, 4.688, 23.083], [-4.915, 5.83, 23.027], [-7.822, 8.75, 23.086], [-2.004, 2.911, 23.034]]}}], "notes_on_the_results": {"notes": ["the search could add or remove atoms at the chemical potentials given, as if from a reservoir, and the interface energy includes what that gained; had the two crystals been their only source, with pure elements left over or the alloy's proportions shifted, the same cells would give 0.92 J/m², or less if those elements reacted in turn", "along (001) this ordered alloy is a stack of pure planes, and the search tried only three of each face's four endings, so which parent compound's layer meets the contact, and a surplus of up to a plane, may come from that limit or from only a slight preference"]}, "run_times": ["structure search with the learned potential PET-MAD, 2 runs (58 to 131 atoms): 403 to 1,032 s each on 16 vCPUs (AMD EPYC).", "r²SCAN relaxation in our DFT code, 2 runs (58 to 131 atoms): 40 to 104 s each on 16 vCPUs (AMD EPYC, Intel Xeon).", "r²SCAN single point in our DFT code (58 atoms): 64 s on 16 vCPUs (AMD EPYC).", "r²SCAN single point in our DFT code (131 atoms): 139 s on 16 vCPUs (Intel Xeon)."]}